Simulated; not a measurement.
{"formula": "CsDyCdSe3", "space_group": "Cmcm", "property": "relaxed structure and ground state", "method": {"name": "LDA", "program": "our DFT code", "in_general": "The crystal is relaxed with density functional theory in our DFT code, a plane-wave PAW code, using LDA, the local density approximation, with spin. DFT starts from a learned potential's guess (PET-MAD or PET-OMat) where that lies near the starting structure, and from the starting structure too where the guess goes far. A few collinear magnetic orders are tried wherever a moment survives, and the relaxation keeps the starting symmetry unless such an order lowers it. All this is at 0 K, for perfectly ordered crystals, without zero-point energy, spin–orbit coupling, a Hubbard U or long-range dispersion forces.", "caveats": ["Holding 4f in the core can leave false steps in formation energy against La and Lu, which keep it in the valence. We haven't measured them in LDA. A frozen 4f shell overstates the lanthanides' contraction. In our r²SCAN tests against measured cells, insulators' volumes were typically 2% too large with Pr or Nd and 1 to 2% too small with Dy to Tm, against 0.5% too large with Y, La or Lu.", "Its PAW files were made for PBE, and in tests two programs' LDA formation energies typically differed by 0.01 eV per atom, and by 0.02 in oxides.", "Our PAW files hold the 4f electrons of Dy in the core, as those of a trivalent ion, so its 4f moments and levels are left out unless a method treats that shell by name."]}, "notes": ["Dy is calculated as trivalent, with its 4f electrons held in the core, so their moment and levels are left out. Its PAW file is pslibrary's, regenerated by Quantum ESPRESSO 7.5's atomic code with an added f projector that was set by agreement with VASP.", "Holding 4f in the core can leave false steps in formation energy against La and Lu, which keep it in the valence. We haven't measured them in LDA. A frozen 4f shell overstates the lanthanides' contraction. In our r²SCAN tests against measured cells, insulators' volumes were typically 2% too large with Pr or Nd and 1 to 2% too small with Dy to Tm, against 0.5% too large with Y, La or Lu."], "values": {"volume_Å3_per_atom": 28.94, "density_g_per_cm3": 6.17, "formation_energy_eV_per_atom": -1.378, "band_gap_eV": 1.99, "least_direct_gap_eV": 2.02, "magnetic_order_without_4f_moments": "none"}, "structure": {"cell": {"a": 4.157, "b": 15.464, "c": 10.804}, "sites": [["Cs", "4c", 0, 0.2555, 0.25], ["Dy", "4a", 0, 0, 0], ["Cd", "4c", 0, 0.5411, 0.25], ["Se", "4c", 0, 0.9372, 0.25], ["Se", "8f", 0, 0.3775, 0.544]], "relaxed_in": "LDA", "starting_structure": "a measured one from the Crystallography Open Database", "before_relaxation": {"space_group": "Cmcm", "cell": {"a": 4.242, "b": 15.827, "c": 11.083}, "sites": [["Cs", "4c", 0, 0.2574, 0.25], ["Dy", "4a", 0, 0, 0], ["Cd", "4c", 0, 0.5417, 0.25], ["Se", "4c", 0, 0.9402, 0.25], ["Se", "8f", 0, 0.3798, 0.5453]]}}, "measured": ["Measured at 153 K: a = 4.242 Å, b = 15.827 Å and c = 11.083 Å (Mitchell et al., Inorganic Chemistry, 2003; COD 4313794). The relaxed volume is 6.7% smaller. In the measured cell, the relaxed fractional coordinates put every atom within 0.05 Å of its measured place."], "notes_on_the_results": {"notes": ["Relaxed CsDyCdSe₃: space group Cmcm, 12 atoms in the primitive cell, 28.94 Å³ per atom, 6.17 g/cm³", "Neighbours: Cs has 8 Se (2 at 3.50, 4 at 3.68 and 2 at 3.69 Å). Dy has 6 Se (4 at 2.85 and 2 at 2.87 Å) [DySe₆ octahedron, angles 86 to 94°]. Cd has 4 Se (2 at 2.56 and 2 at 2.63 Å) [CdSe₄ tetrahedron, angles 105 to 121°]. Se1 has 2 Cd at 2.63 Å, 2 Dy at 2.87 Å and 2 Cs at 3.50 Å. Se2 has 1 Cd at 2.56 Å, 2 Dy at 2.85 Å and 3 Cs (2 at 3.68 and 1 at 3.69 Å). The shortest Dy–Cd distance is 3.47 Å and Cs–Cd 3.91 Å.", "Formation energy: −1.378 eV per atom, from bcc Cs (space group Im-3m), hcp Dy (space group P6_3/mmc), hcp Cd (space group P6_3/mmc) and trigonal Se (space group P3_121).", "Magnetism: no moments survive from a start with parallel spins. Dy's 4f moment is left out, since its 4f electrons are held in the core.", "Band gap (LDA): 1.99 eV, indirect, from Γ to the zone-boundary point k = (0, 1, 0). The least direct gap is 2.02 eV, at Γ. Here k is in the reciprocal axes of the conventional cell."]}, "run_times": {"this_calculation": ["Our DFT code, LDA single point, 2 runs (12 atoms): 11 s (120 k-points) and 30 s (48 k-points, spin-polarised) on 4 vCPUs (AMD EPYC).", "Our DFT code, LDA relaxation (12 atoms, 48 k-points, 8 steps): 65 s on 4 vCPUs (AMD EPYC).", "Our DFT code, LDA single point with band energies, 2 runs (12 atoms, 48 k-points): 8 s (bands at 8 k-points) and 20 s (bands at 52 k-points) on 4 vCPUs (AMD EPYC).", "Together these used 8.9 vCPU-minutes."]}}